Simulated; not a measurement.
{"material": "amorphous SiO₂/largely crystalline HfO₂ with an oxide layer of 50% Ba and 50% Ca", "family": "dipole layers between amorphous silica and largely crystalline hafnia", "design": {"dopant": "Ca", "codopant": "Ba", "share": 50}, "added_cations_1e14_per_cm2": {"Ba": 3.63, "Ca": 3.63}, "method": "Learned potentials made this structure. NEP89 quenched the two films, and PET-MAD relaxed them, and then, with every mass set to 25 u, melted the middle of the stack at 5000 K, held it at 3200 K for 4.5 ps, cooled it to 1400 K in 9 ps and then to 100 K, and relaxed it. r²SCAN at 500 eV (PAW, Γ point, dipole correction) then relaxed it for up to 12 steps, towards 0.12 eV/Å. Atoms tagged 0 stayed where the potentials put them, and those tagged 2 moved as one body. The undoped stacks' and crystalline oxides' values were calculated beforehand in the DFT code, with the same PAW files. A threshold shift is the vacuum step of a blank, which is the same stack with a layer of HfO₂, less this stack's.", "check_against_measurements": "This method missed its check: for six elements, differences between mean shifts were 0.32 V off, where 0.25 was allowed and predicting no change gives 0.44. That supports a large change's direction, and not its size. The other quantities are unchecked. No measured shift was compared for Ba. No measured shift was compared for Ca.", "limits": "There is no silicon channel, gate metal or fixed charge, and the layer was put at the interface by hand. The potentials have no explicit long-range electrostatics. PET-MAD's energies favour large dipoles more than r²SCAN's do, so it probably exaggerates differences between layers. The slab's free faces can set its gap. The melt's height is fixed by an assumed volume for each oxide, which the added thickness mostly repeats.", "note": "This is one small glass. Its step scatters from glass to glass by 0.6 to 1.2 V, depending on the layer, so only the mean of many is a prediction. A state's shares are as the DFT code divides it among the atoms, and another division would give other shares.", "zero_of_the_shifts": "The blank only adds HfO₂ to HfO₂, which should shift nothing, yet its vacuum step lies 0.26 ± 0.05 V from that of the stack with no layer, for an unknown cause. So the zero of these shifts is unsure by about that much, and those from the blank were mostly more negative than the measured ones.", "threshold_shift_of_all_cells_V": {"mean": -1.093, "standard_error": 0.077, "cells": 128, "mean_from_the_stack_with_no_layer": -0.828}, "r2SCAN": {"vacuum_step_hafnia_less_silica_eV": -0.712, "slab_gap_eV": 4.419, "highest_filled_state_shares": {"O": 0.95, "Si": 0.0, "Hf": 0.04, "Ca": 0.0, "Ba": 0.0}, "lowest_empty_state_shares": {"O": 0.46, "Si": 0.02, "Hf": 0.48, "Ca": 0.02, "Ba": 0.02}, "threshold_shift_V": -1.149, "largest_force_left_eV_per_angstrom": 0.114, "dopants": {"Ba": {"effective_coordination_number": 5.7, "oxygen_bond_angstrom": 2.728, "share_of_its_oxygens_on_Si": 0.42, "share_of_its_oxygens_on_Hf": 0.68}, "Ca": {"effective_coordination_number": 5.43, "oxygen_bond_angstrom": 2.385, "share_of_its_oxygens_on_Si": 0.14, "share_of_its_oxygens_on_Hf": 0.86}}, "Si_O_Si_bridges": 44, "oxygens_on_one_Si": 8, "O_O_bonds": 0}, "structure_from_the_learned_potentials": {"cell_angstrom": [10.5, 10.5, 29.0], "elements": "O O O O Si O Si O O O O O Si O O Si Si Si O Si Si O O O Si O Si O O Si O O O Si O O O O O Si Si O O Si O O O O O Si Si O O O O O O Si Si O Si O O O Si Si O O Si O O Si O Hf Hf O O O O O O O O O O O O Hf O O Hf Hf O O O Hf Hf O O Hf O Hf Hf O Hf Hf Hf Hf O O Hf O Hf O O O O O O O O O O Hf O O O O Hf Hf Hf Hf O O O O Hf O Hf O O Hf O O O O O Ca O Ba O Ba Ca O Ca Ba O Ba Ca O", "tags": "0100111100100001010001101111000100100000111011001000101111110001101011012121122222111221122212221112111211211122221211112111212221121222222121111111111111111111", "positions_angstrom": [[7.958, 3.794, 7.578], [6.08, 8.58, 10.051], [5.118, 6.359, 5.278], [9.864, 5.05, 6.027], [2.91, 9.665, 9.512], [0.856, 2.84, 9.745], [3.279, 4.676, 10.613], [6.614, 10.215, 12.039], [9.252, 0.925, 7.729], [0.346, 1.408, 5.596], [2.778, 3.856, 11.884], [6.62, 9.999, 7.592], [1.799, 3.466, 8.54], [5.679, 4.941, 7.367], [5.818, 0.955, 5.419], [1.824, 7.363, 11.054], [1.825, 1.175, 6.274], [6.203, 8.647, 11.683], [1.164, 7.209, 6.485], [4.845, 2.131, 5.969], [5.746, 4.946, 5.734], [6.425, 3.587, 9.667], [7.338, 4.959, 11.849], [1.703, 10.051, 6.279], [1.002, 1.339, 10.326], [4.976, 8.435, 12.704], [8.259, 6.338, 11.871], [4.823, 5.115, 11.023], [5.318, 7.782, 7.607], [0.31, 5.913, 7.059], [3.46, 8.271, 5.933], [2.476, 6.057, 10.317], [8.858, 8.914, 8.758], [5.643, 9.071, 8.541], [2.814, 8.672, 10.776], [2.117, 8.838, 8.358], [7.311, 4.863, 5.269], [4.976, 3.59, 5.218], [1.847, 2.175, 7.562], [2.095, 8.552, 6.759], [9.566, 7.501, 9.381], [8.504, 1.633, 12.615], [8.019, 0.634, 10.037], [9.296, 1.217, 6.1], [9.43, 6.239, 12.901], [3.224, 3.828, 9.214], [4.357, 10.012, 8.859], [9.771, 6.56, 8.084], [8.552, 6.655, 10.289], [6.4, 3.652, 8.051], [5.002, 7.804, 6.007], [8.697, 2.614, 5.524], [0.411, 7.728, 10.275], [8.28, 0.032, 5.55], [0.046, 0.205, 9.733], [9.325, 9.987, 12.101], [4.275, 6.99, 14.722], [9.121, 10.494, 9.004], [8.004, 0.358, 11.616], [1.798, 7.102, 12.624], [6.719, 10.214, 5.954], [3.318, 1.574, 5.696], [5.481, 2.404, 7.48], [0.701, 1.427, 11.95], [10.01, 0.789, 12.88], [8.514, 4.124, 6.081], [2.467, 0.655, 10.101], [6.064, 8.851, 5.33], [6.123, 4.13, 11.167], [7.306, 7.632, 12.235], [1.253, 4.799, 7.791], [4.996, 8.37, 14.367], [6.247, 2.494, 21.959], [5.484, 10.392, 16.406], [7.712, 2.491, 23.352], [4.484, 9.173, 17.706], [7.754, 4.768, 19.613], [0.994, 5.994, 21.962], [0.994, 9.498, 21.959], [0.997, 2.497, 21.968], [8.97, 9.507, 21.761], [3.758, 7.748, 23.718], [5.859, 2.927, 12.251], [10.201, 1.314, 19.76], [8.856, 3.323, 17.658], [6.564, 4.239, 23.781], [3.721, 9.508, 21.762], [1.516, 1.411, 18.847], [8.464, 3.414, 15.084], [3.756, 4.246, 23.728], [5.134, 7.742, 22.252], [7.716, 5.991, 23.35], [6.529, 1.174, 15.045], [1.319, 7.746, 23.771], [8.972, 2.495, 21.769], [5.128, 0.744, 22.251], [6.988, 2.732, 14.005], [3.025, 2.668, 19.156], [2.707, 7.42, 19.038], [10.378, 0.747, 22.253], [7.141, 1.708, 19.444], [7.641, 7.813, 17.031], [3.723, 9.12, 19.508], [6.569, 7.742, 23.777], [6.147, 5.954, 19.401], [4.264, 3.491, 16.42], [7.717, 9.496, 23.348], [5.105, 2.378, 19.247], [10.314, 4.242, 20.169], [1.909, 9.939, 18.826], [2.466, 5.994, 23.348], [6.244, 9.493, 21.962], [2.465, 2.495, 23.356], [9.004, 4.246, 23.725], [5.917, 3.682, 17.807], [1.312, 0.744, 23.78], [0.949, 1.952, 17.142], [0.329, 6.02, 18.251], [9.558, 8.594, 17.139], [5.254, 7.742, 20.119], [9.003, 0.743, 23.726], [4.9, 0.458, 20.036], [5.016, 4.347, 20.125], [7.467, 4.411, 16.626], [6.561, 0.744, 23.777], [7.802, 7.354, 19.078], [3.754, 0.747, 23.724], [1.316, 4.248, 23.783], [10.381, 7.747, 22.249], [8.766, 2.823, 19.613], [0.857, 7.998, 18.089], [10.38, 4.243, 22.257], [10.372, 7.751, 20.141], [8.971, 5.997, 21.765], [9.008, 7.748, 23.718], [3.724, 5.992, 21.765], [2.465, 9.499, 23.346], [3.721, 2.499, 21.77], [5.128, 4.24, 22.256], [4.279, 9.774, 14.852], [6.245, 5.99, 21.966], [9.419, 6.071, 19.652], [3.24, 4.863, 17.344], [7.117, 9.826, 17.497], [8.48, 6.092, 16.337], [10.475, 0.478, 14.329], [1.602, 7.57, 16.356], [2.57, 5.098, 19.608], [5.904, 3.997, 15.196], [3.315, 1.634, 13.099], [6.064, 6.332, 17.46], [9.156, 0.851, 16.52], [3.76, 7.059, 16.893], [3.101, 3.49, 14.818], [3.264, 5.48, 13.462], [0.586, 4.373, 16.275], [4.598, 1.575, 17.222], [0.016, 7.999, 14.28], [7.267, 9.79, 19.806], [6.378, 8.499, 15.332]]}, "structure_after_r2SCAN": {"cell_angstrom": [10.5, 10.5, 29.0], "elements": "O O O O Si O Si O O O O O Si O O Si Si Si O Si Si O O O Si O Si O O Si O O O Si O O O O O Si Si O O Si O O O O O Si Si O O O O O O Si Si O Si O O O Si Si O O Si O O Si O Hf Hf O O O O O O O O O O O O Hf O O Hf Hf O O O Hf Hf O O Hf O Hf Hf O Hf Hf Hf Hf O O Hf O Hf O O O O O O O O O O Hf O O O O Hf Hf Hf Hf O O O O Hf O Hf O O Hf O O O O O Ca O Ba O Ba Ca O Ca Ba O Ba Ca O", "tags": "0100111100100001010001101111000100100000111011001000101111110001101011012121122222111221122212221112111211211122221211112111212221121222222121111111111111111111", "positions_angstrom": [[7.958, 3.794, 7.578], [6.13, 8.592, 10.017], [5.118, 6.359, 5.278], [9.864, 5.05, 6.027], [2.889, 9.714, 9.5], [0.815, 2.869, 9.709], [3.266, 4.867, 10.518], [6.56, 10.292, 11.994], [9.252, 0.925, 7.729], [0.346, 1.408, 5.596], [2.776, 4.119, 11.827], [6.62, 9.999, 7.592], [1.799, 3.466, 8.54], [5.679, 4.941, 7.367], [5.818, 0.955, 5.419], [1.752, 7.455, 11.008], [1.825, 1.175, 6.274], [6.195, 8.717, 11.642], [1.164, 7.209, 6.485], [4.845, 2.131, 5.969], [5.746, 4.946, 5.734], [6.466, 3.612, 9.651], [7.201, 5.028, 11.888], [1.703, 10.051, 6.279], [0.956, 1.368, 10.287], [4.885, 8.506, 12.534], [8.192, 6.37, 11.904], [4.83, 5.305, 10.762], [5.318, 7.782, 7.607], [0.31, 5.913, 7.059], [3.46, 8.271, 5.933], [2.442, 6.224, 10.182], [8.858, 8.914, 8.758], [5.643, 9.071, 8.541], [2.717, 8.786, 10.798], [2.117, 8.838, 8.358], [7.311, 4.863, 5.269], [4.976, 3.59, 5.218], [1.847, 2.175, 7.562], [2.095, 8.552, 6.759], [9.518, 7.496, 9.378], [8.386, 1.835, 12.48], [7.968, 0.658, 9.981], [9.296, 1.217, 6.1], [9.318, 6.234, 12.983], [3.205, 3.884, 9.2], [4.357, 10.012, 8.859], [9.771, 6.56, 8.084], [8.53, 6.638, 10.315], [6.4, 3.652, 8.051], [5.002, 7.804, 6.007], [8.697, 2.614, 5.524], [0.336, 7.808, 10.257], [8.28, 0.032, 5.55], [0.015, 0.208, 9.734], [9.246, 10.162, 12.114], [3.948, 7.288, 14.586], [9.093, 10.494, 9.002], [7.92, 0.496, 11.578], [1.638, 7.165, 12.56], [6.719, 10.214, 5.954], [3.318, 1.574, 5.696], [5.481, 2.404, 7.48], [0.637, 1.528, 11.896], [9.88, 1.035, 12.832], [8.514, 4.124, 6.081], [2.434, 0.723, 10.033], [6.064, 8.851, 5.33], [6.027, 4.254, 11.065], [7.306, 7.726, 12.235], [1.253, 4.799, 7.791], [4.72, 8.612, 14.172], [5.675, 2.952, 21.684], [5.085, 10.738, 16.185], [7.14, 2.95, 23.077], [4.029, 9.545, 17.447], [7.263, 5.186, 19.285], [0.422, 6.452, 21.688], [0.422, 9.957, 21.684], [0.425, 2.955, 21.694], [8.398, 9.965, 21.487], [3.186, 8.206, 23.443], [5.597, 3.067, 12.092], [9.74, 1.756, 19.522], [8.338, 3.665, 17.411], [5.992, 4.698, 23.506], [3.149, 9.966, 21.488], [1.07, 1.882, 18.606], [8.014, 3.884, 14.913], [3.184, 4.704, 23.454], [4.562, 8.2, 21.978], [7.145, 6.449, 23.076], [6.248, 1.466, 14.878], [0.747, 8.205, 23.496], [8.4, 2.953, 21.495], [4.556, 1.202, 21.976], [6.583, 3.095, 13.903], [2.654, 3.15, 18.642], [2.207, 7.884, 18.823], [9.806, 1.205, 21.979], [6.676, 2.091, 19.225], [7.216, 8.19, 16.824], [3.235, 9.586, 19.233], [5.998, 8.2, 23.502], [5.659, 6.422, 19.21], [3.635, 3.781, 16.371], [7.145, 9.954, 23.073], [4.699, 2.805, 19.075], [9.805, 4.679, 19.897], [1.429, 10.412, 18.528], [1.894, 6.452, 23.073], [5.672, 9.952, 21.688], [1.893, 2.954, 23.082], [8.432, 4.704, 23.45], [5.384, 4.03, 17.591], [0.74, 1.202, 23.506], [0.448, 2.419, 16.947], [-0.087, 6.456, 18.024], [9.102, 8.988, 16.889], [4.744, 8.216, 19.859], [8.432, 1.202, 23.452], [4.357, 0.898, 19.795], [4.524, 4.8, 19.875], [6.926, 4.801, 16.481], [5.989, 1.202, 23.502], [7.292, 7.799, 18.887], [3.182, 1.205, 23.45], [0.744, 4.706, 23.508], [9.81, 8.205, 21.975], [8.292, 3.235, 19.358], [0.392, 8.46, 17.872], [9.808, 4.702, 21.982], [9.841, 8.208, 19.856], [8.399, 6.455, 21.491], [8.436, 8.206, 23.444], [3.152, 6.45, 21.49], [1.893, 9.957, 23.072], [3.149, 2.957, 21.496], [4.557, 4.699, 21.982], [4.001, 10.052, 14.534], [5.673, 6.448, 21.691], [8.93, 6.505, 19.354], [2.654, 5.338, 17.03], [6.676, 10.194, 17.301], [8.067, 6.424, 16.299], [10.287, 0.806, 14.309], [1.176, 8.072, 16.148], [1.981, 5.602, 19.273], [5.361, 4.238, 15.025], [3.165, 1.824, 13.028], [5.596, 6.687, 17.255], [8.713, 1.189, 16.333], [3.283, 7.472, 16.68], [2.624, 3.641, 14.708], [2.997, 5.602, 13.513], [-0.046, 4.821, 15.912], [4.216, 1.848, 16.991], [-0.211, 8.325, 14.074], [6.774, 10.17, 19.592], [6.084, 8.773, 15.122]]}, "run_times": ["melt and quench of 2 cells with the learned potential PET-MAD, 64 runs (160 atoms): 1,966 to 6,242 s each on 4 vCPUs (AMD EPYC, Intel Xeon).", "r²SCAN relaxation, 128 runs (160 atoms): 118 to 1,112 s each on 16 vCPUs (AMD EPYC, Intel Xeon).", "HSE06 single point, 4 runs (160 atoms): 519 to 1,405 s each on 16 vCPUs (AMD EPYC, Intel Xeon)."]}